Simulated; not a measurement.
{"formula": "CuAlTeS", "space_group": "Cc", "property": "point defect", "of": {"defect": "F on S's site"}, "method": {"name": "r²SCAN supercell at one k-point, searched from several starting structures in PBEsol, corrected for its size, and set against HSE06's band edges", "program": "VASP 6.6.1, with our DFT code for the band edges and the permittivity, and pydefect 0.10.1 for the correction"}, "notes": ["Charges from +1 to −1 were calculated, in a supercell of 48 atoms whose images lie 10.5 Å apart. There, at one mean-value k-point, away from Γ, VASP relaxed eleven defect structures with PBEsol, and then, with r²SCAN, the best at each charge that the defect held. A relaxation stops, often at its first step in the second functional, once it is predicted to gain under 4 meV more in the first or 8 meV in the second, and that gain is counted. One that runs out of steps may have up to 50 meV left. The size correction (after Kumagai and Oba) uses a static permittivity of 9.3 to 9.8 by axis.", "F₂ is taken as no richer than at 1000 K and 1 bar, and all else is at 0 K.", "The remaining notes are on the crystal's structure and ground state.", "r²SCAN puts Cu's and Ag's filled d levels too high, so such a compound's gap is typically 0.6 to 1.1 eV too narrow, and can close."], "caution": "Some of these results are doubtful; see the notes after them.", "structure": {"cell": {"a": 8.003, "b": 8.001, "c": 6.83, "beta": 124.73}, "sites": [["Cu", "4a", 0, 0.1511, 0], ["Al", "4a", 0.0449, 0.3941, 0.4986], ["Te", "4a", 0.148, 0.121, 0.7497], ["S", "4a", 0.15, 0.3788, 0.249]], "relaxed_in": "r²SCAN", "starting_structure": "a calculated one from the Open Quantum Materials Database"}, "values": {"host_band_gap_eV": 2.48, "stable_charges": [1, -1], "transition_levels": [{"charges": "+1/-1", "above_valence_band_eV": 1.4, "below_conduction_band_eV": 1.08}], "formation_energy_with_fermi_level_at_valence_band_top_eV": {"+1": 1.04, "0": 2.67, "-1": 3.84}, "formation_energy_with_fermi_level_in_mid_gap_eV": 2.29, "growth_for_these_energies": {"favours_the_defect": "most", "chemical_potentials_from_elements_at_0_K_eV": {"F": -4.84, "S": -1.47}, "in_equilibrium_with": ["the phases into which the crystal would decompose, in its place", "elemental Cu", "solid CuAlS₂ from the Materials Project", "solid AlF₃ from the Materials Project", "solid CuAl₅S₈ from the Materials Project"]}, "capture_of_a_carrier": {"charge_before": 0, "captures": "electron", "zero_phonon_line_eV": 1.31, "relaxation_energy_eV": 1.24, "mean_phonon_energy_meV": null, "huang_rhys_factor": null, "classical_barrier_to_nonradiative_capture_eV": null, "emission_peak_if_radiative_eV": null, "emission_width_at_300_K_eV": null}}, "ground_state": {"method": "r²SCAN", "program": "our DFT code", "energy_above_hull_meV_per_atom": 45, "magnetic_order": "none"}, "notes_on_the_results": {"notes": ["Aligned by the mean electrostatic potential, HSE06's valence-band top lies 0.63 eV below r²SCAN's, and its conduction-band bottom 0.02 eV above r²SCAN's, whose gap is 1.84 eV with the supercell's settings. These values leave out spin–orbit coupling, which narrows the ground state's gap by 0.02 eV. Unless it is said below, a deep level stays put while those edges move, so its depth changes by that edge's shift.", "The level (+1/−1) takes more than one electron at once (negative U), and there the charge 0 lies 0.23 eV higher.", "At a charge of +1, it has 2 Al at 1.86 to 1.88 Å, where S had 2 Al at 2.30 Å and 2 Cu at 2.31 Å (of which 2 Cu are now 3.71 to 3.76 Å away), and lies 0.9 Å off the site, and 2 Cu atoms have moved 0.8 to 0.9 Å away from the defect's site. At a charge of −1, it has 1 Al at 1.68 Å and 1 Cu at 2.45 Å, where S had 2 Al at 2.30 Å and 2 Cu at 2.31 Å (of which 1 Cu is now 3.09 Å away and 1 Al is now 3.09 Å away), and lies 1.3 Å off the site.", "These energies put the crystal 45 meV per atom above its competing phases of other formulas, so it is taken as level with them, which narrows the chemical potentials' range or fixes them.", "At a charge of 0 the defect can capture an electron from the conduction-band bottom, which frees 1.31 eV. The atoms then rearrange, by 16.5 amu^½ Å in mass-weighted distance, and give 1.24 eV to phonons, so the emission peaks at 0.07 eV. Of that relaxation, 0.07 eV is the correction for the cell's size, mostly for the ions' polarisation beyond it. The motion and its forces are only those within the cell. An atom moves by 1.5 Å or more, so that distance is too long if a like site lies nearer. By the forces that set off that motion, the phonons' mean energy is 17 meV, and so the Huang–Rhys factor is 73. That makes the band 0.34 eV wide at half its height in the cold, and 0.61 eV at 300 K. The two states' parabolas cross 0.00 eV up, which is the classical barrier to capture without light. Any error in HSE06's gap passes into these energies. This capture is at the level (0/−1), 1.17 eV above the valence-band top and 1.31 eV below the conduction-band bottom. That isn't among the levels above, since the state at a charge of 0 misses being stable by 0.23 eV where it comes nearest. In that state, with one unpaired electron and 41% of the atoms' spin on one Al, it has 2 Al at 1.75 to 2.02 Å, where S had 2 Al at 2.30 Å and 2 Cu at 2.31 Å (of which 2 Cu are now 3.52 to 3.65 Å away), and lies 0.9 Å off the site, and one Cu atom has moved 0.9 Å away from the defect's site. One pair of parabolas doesn't describe so long a move, so the phonons' energy, the Huang–Rhys factor and the barrier can't be trusted. By these energies so much of what the capture frees goes to phonons that it would hardly give light, so its peak and width are only for information. In our tests in GaN, this method's emission peaks were 0.15 to 0.9 eV too low.", "Only the nearest neighbours are listed, so longer bonds may be left out. HSE06 often makes so wide a gap too narrow, by a few tenths of an eV or, in the widest, by over 2 eV, so levels may lie further from one edge or both than is given, and one just inside the true gap may be missed. The edges' error also passes into the formation energies of charged states, and of those with a shallow or localised carrier."], "on_the_method": {"known_error": "Twenty donors' levels were 0.15 eV from measured ones on average, but the seven deeper than 0.1 eV were 0.4 off and the worst 1.4; formation energies were 0.5 eV off for Schottky and Frenkel pairs, nearly all in halides, and a like calculation of neutral oxygen vacancies was 0.8 eV off."}}, "run_times": {"this_property": ["Our DFT code, r²SCAN single point (8 atoms, 60 k-points): 6 s on 4 vCPUs (AMD EPYC 9R45).", "Our DFT code, HSE06 single point with band energies (8 atoms, 60 k-points, bands at 2 k-points): 96 s on 16 vCPUs (Intel Xeon).", "Our DFT code, r²SCAN single point with band energies (8 atoms, 5×5×5 k-mesh, bands at 4 k-points): 8 s on 4 vCPUs (AMD EPYC 9R45).", "Our DFT code, r²SCAN DFPT Γ-point phonons, permittivity and Born charges with their ground state (8 atoms, 80 k-points, 288-point k-mesh for the density and further k-points of its own for the field's response): 86 s on 16 vCPUs (AMD EPYC).", "pydefect, finite-size charge corrections, 12 runs: 1 to 2 s each on 4 vCPUs (AMD EPYC), summing to 23 s.", "Its runs, timed or not, include those on the perfect crystal, and any on an element, but not those behind its hull of competing phases."]}}